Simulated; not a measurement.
{"formula": "USi3", "space_group": "Pm-3m", "property": "relaxed structure and ground state", "method": {"name": "r²SCAN-L", "program": "VASP 6.6.1", "in_general": "The crystal is relaxed with density functional theory in VASP, a plane-wave PAW code, using r²SCAN-L, a meta-GGA functional that takes the density's Laplacian in place of the orbitals' kinetic energy, with spin. DFT starts from a learned potential's guess (PET-MAD or PET-OMat) where that lies near the starting structure, and from the starting structure too where the guess goes far. A few collinear magnetic orders are tried wherever a moment survives, and the relaxation keeps the starting symmetry unless such an order lowers it. All this is at 0 K, for perfectly ordered crystals, without zero-point energy, spin–orbit coupling, a Hubbard U or long-range dispersion forces. VASP gives the energies, forces and stresses, and our own optimiser moves the atoms and the cell, with the stress corrected for the finite cutoff. With moments it converges badly in VASP at these settings. In our tests on 16 small magnets a tenth of its runs failed, and only four crystals had a result after four or more hours on 16 CPUs. Four elements that it doesn't take here converged in it to energies that seem too low by over 0.1 eV per atom, and a compound could do the same.", "caveats": ["Spin–orbit coupling, which is left out, splits the 5f bands of uranium, and DFT can miss strong correlation in them, so the real states at the Fermi level may be quite different.", "In our tests this functional took one or more elements, which it isn't run on, to energies that seem too low by over 0.1 eV per atom. A compound could do the same."]}, "notes": ["Uranium has no stable isotope, so this crystal is radioactive."], "values": {"volume_Å3_per_atom": 16.34, "density_g_per_cm3": 8.19, "formation_energy_eV_per_atom": -0.252, "band_gap_eV": 0.0, "magnetic_order": "none"}, "structure": {"cell": {"a": 4.028}, "sites": [["U", "1a", 0, 0, 0], ["Si", "3c", 0, 0.5, 0.5]], "relaxed_in": "r²SCAN-L", "starting_structure": "a measured one from the Crystallography Open Database", "before_relaxation": {"space_group": "Pm-3m", "cell": {"a": 4.036}, "sites": [["U", "1a", 0, 0, 0], ["Si", "3c", 0, 0.5, 0.5]]}}, "measured": ["Measured at an unlisted temperature: a = 4.036 Å (Fiz.-Khim. Splavov Tugoplavkikh Soedin. Toriem Uranom, page 123, 1972; COD 1539619). The relaxed volume is 0.6% smaller."], "notes_on_the_results": {"notes": ["Relaxed USi₃: space group Pm-3m, 4 atoms in the primitive cell, 16.34 Å³ per atom, 8.19 g/cm³", "Neighbours: U has 12 Si at 2.85 Å [cuboctahedron]. Si has 4 U at 2.85 Å and 8 Si at 2.85 Å [cuboctahedron].", "Formation energy: −0.252 eV per atom, from α-U (space group Cmcm) and Si (space group Fd-3m).", "Magnetism: no moments survive from a start with parallel spins.", "Band gap (r²SCAN-L): none, so it is a metal. The density of states at the Fermi level, averaged over about 0.1 eV, is 0.75 per eV per atom. Spin–orbit coupling, which is left out, splits the 5f bands of uranium, and DFT can miss strong correlation in them, so the real states at the Fermi level may be quite different."]}, "run_times": {"this_calculation": ["VASP, r²SCAN-L single point (4 atoms, 5×5×5 k-mesh, spin-polarised, light settings): 45 s on 4 vCPUs (AMD EPYC).", "The learned potential PET-OMat, finite-difference Hessian to precondition DFT's relaxation, 2 runs (4 atoms): 7 s each on 4 vCPUs.", "VASP, r²SCAN-L relaxation (4 atoms, 500 k-points, 3 steps): 1.7 min on 4 vCPUs (AMD EPYC).", "VASP, r²SCAN-L relaxation (4 atoms, 13×13×13 k-mesh, 3 steps): 2.8 min on 16 vCPUs (AMD EPYC).", "VASP, r²SCAN-L single point with band energies (4 atoms, 686 k-points, bands at 78 k-points): 71 s on 4 vCPUs (AMD EPYC).", "Together these used 60 vCPU-minutes."]}}